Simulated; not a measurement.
{"material": "amorphous Si₇₉C₁₃H₈ at 2.347 g/cm³", "family": "covalent amorphous films", "design": {"base": "Si", "second": "H", "second_percent": 8, "third": "C", "third_percent": 13, "fourth": null, "fourth_percent": 0, "packing": 100}, "nominal_atomic_percent": {"C": 13.0, "H": 8.0, "Si": 79.0}, "method": "One cell of this glass, which learned potentials quenched from the melt and DFT then relaxed. One cell's values scatter about the glass's. Springs hindered gas molecules from forming while it was hot, and where there is Si they also hinder any O from bonding to C or H. The density is an input. So fast a quench leaves far more dangling bonds than a real film has, and the composition may really crystallise or unmix. VASP then calculated the cells in r²SCAN+rVV10 at one k-point, without spin. A cell counts as relaxed if no force is over 0.15 eV/Å. A learned potential proposes how the ions follow a strain or a field, and directions in which it slides are pinned. That can leave one cell's modulus a fifth too high. The moduli are Voigt's averages, an upper bound. Neighbours are counted within 0.4 Å of the sum of their covalent radii but not across four-membered rings, and their means are over the atoms other than hydrogen. The mean bond length averages each kind of bond's median, and leaves out bonds to hydrogen. The formation energy is from the elements' crystals and molecules, whose runs had their own cutoff and k-meshes, with no correction. The electrons' responses are plain r²SCAN's. The spectrum is of independent electrons on a finer mesh, with the empty bands raised by HSE06's shift. The index is at 633 nm, from ε∞ in a finite field, with that spectrum's dispersion. A defect's absorption can pull a cell's index below √ε∞.", "check_against_measurements": {"summary": "Against measurements on deposited films, at their measured densities, this method's mean error, and its root-mean-square error in a change, were: Young's modulus 15% high and 31% (9 cases, and 4 with no value); index 31% high and 76% (10 cases, and 7 with no value); dielectric constant κ 4% low and 23% (13 cases, and 1 with no value). Over amorphous materials of all sorts, they were 1% high and 2% for 50 bond lengths, and 1% high and 13% for 53 coordination numbers. The index did no better than predicting no change. No formation energy or thermal conductivity was compared.", "properties": {"Young's modulus": {"bar": "missed, with an error in a change of 31%, against a bar of 22% and 143% for predicting no change", "least_change_taken_as_resolved": "37%"}, "dielectric constant κ": {"bar": "missed, with an error in a change of 23%, against a bar of 15% and 40% for predicting no change", "least_change_taken_as_resolved": "27%"}, "mean bond length": {"bar": "missed, with an error in a change of 2.7% among films, against a bar of 2% and 22% for predicting no change", "least_change_taken_as_resolved": "4%"}, "mean coordination number": {"bar": "missed, with an error in a change of 13% (15% among films), against a bar of 10% and 69% for predicting no change", "least_change_taken_as_resolved": "17%"}}, "failed": {"refractive index": "an error in a change of 76%, against a bar of 3.5% and 18% for predicting no change"}}, "atoms_in_the_cell": {"C": 13, "H": 10, "Si": 85}, "density_g_per_cm3": 2.347, "youngs_modulus_gpa": 125.171, "mean_coordination": 4.0, "mean_bond_length_angstrom": 2.253, "formation_energy_ev_per_atom": 0.242, "pressure_gpa": -1.575, "bulk_modulus_gpa": 76.941, "shear_modulus_gpa": 50.93, "hse06_gap_between_levels_at_gamma_ev": 0.206, "failures": ["It gave no response to a field. Its gap in r²SCAN is under 0.25 eV, which is too narrow for a finite field."], "structure_from_the_learned_potential": {"cubic_cell_side_angstrom": 12.179, "positions_angstrom": {"C": [[11.271, 5.943, 5.32], [3.134, 6.603, 0.286], [12.134, 8.778, 5.873], [10.99, 7.956, 3.047], [2.14, 6.541, 5.587], [1.135, 6.014, 2.683], [0.409, 6.653, 8.158], [0.407, 4.892, 0.025], [4.0, 6.997, 3.24], [0.344, 7.963, 0.428], [1.651, 8.976, 3.264], [10.675, 4.65, 2.479], [11.708, 10.592, 1.765]], "H": [[7.017, 9.437, 6.239], [3.646, 3.961, 0.65], [10.171, 1.796, 1.127], [5.687, 11.579, 6.718], [5.466, 1.36, 4.665], [7.339, 0.28, 5.662], [6.081, 2.935, 7.723], [3.538, 2.275, 1.61], [3.839, 2.178, 6.976], [4.22, 8.005, 10.305]], "Si": [[9.253, 4.896, 9.075], [7.464, 7.243, 2.369], [3.599, 7.466, 6.467], [3.385, 9.644, 5.77], [3.048, 9.845, 2.21], [9.531, 8.243, 1.882], [8.227, 2.016, 3.175], [2.971, 1.248, 4.207], [0.998, 3.192, 0.574], [10.778, 5.029, 0.583], [5.273, 6.132, 7.516], [4.076, 7.767, 1.494], [0.149, 8.934, 2.106], [2.949, 7.368, 10.748], [7.391, 2.945, 11.509], [7.618, 11.18, 11.009], [6.217, 5.257, 5.581], [6.61, 10.918, 2.997], [10.012, 11.13, 4.894], [2.001, 5.977, 9.104], [2.056, 10.768, 10.377], [3.551, 4.602, 7.975], [0.817, 1.081, 7.184], [11.761, 3.263, 3.415], [2.474, 11.347, 0.432], [6.213, 5.104, 1.845], [10.612, 8.808, 4.707], [2.211, 7.128, 3.724], [10.848, 0.501, 10.343], [10.704, 7.355, 0.098], [6.221, 8.26, 0.572], [8.775, 11.895, 2.984], [10.813, 4.075, 5.568], [9.498, 3.868, 11.17], [9.278, 4.083, 3.594], [4.263, 10.818, 9.298], [4.755, 8.208, 4.476], [7.73, 9.672, 7.573], [5.651, 4.328, 10.629], [8.048, 5.968, 4.37], [4.823, 5.304, 3.672], [9.503, 11.2, 7.215], [1.569, 4.172, 2.769], [2.32, 4.616, 5.971], [7.202, 7.804, 10.607], [0.053, 11.943, 5.195], [6.894, 5.864, 9.297], [7.363, 1.08, 10.036], [6.93, 8.831, 4.104], [4.769, 1.44, 1.666], [6.894, 1.558, 5.041], [3.037, 1.015, 6.509], [6.715, 2.784, 1.571], [1.303, 6.349, 0.822], [9.686, 8.27, 10.334], [9.95, 10.551, 1.346], [5.029, 0.813, 9.858], [6.26, 10.622, 0.645], [4.423, 5.175, 0.276], [11.632, 5.05, 8.565], [11.364, 1.609, 0.239], [0.706, 4.475, 10.407], [4.605, 0.018, 12.089], [9.38, 7.991, 7.788], [4.262, 11.304, 7.05], [0.706, 1.106, 3.428], [0.421, 3.462, 6.931], [1.88, 2.469, 10.603], [6.445, 9.768, 9.547], [0.883, 0.522, 9.532], [11.527, 6.156, 3.374], [9.661, 6.923, 5.692], [9.846, 10.611, 11.128], [9.187, 3.248, 7.363], [6.983, 3.254, 6.567], [11.927, 8.134, 9.152], [3.994, 2.934, 9.637], [1.073, 8.697, 10.988], [4.381, 11.792, 3.161], [11.254, 9.501, 7.419], [3.303, 3.582, 4.105], [0.431, 12.103, 1.392], [0.434, 6.967, 6.274], [1.216, 9.828, 4.944], [9.32, 1.102, 8.55]]}}, "structure_relaxed_by_dft": {"cubic_cell_side_angstrom": 12.179, "positions_angstrom": {"C": [[11.286, 5.934, 5.325], [3.143, 6.631, 0.286], [12.136, 8.779, 5.851], [10.981, 7.955, 3.053], [2.157, 6.545, 5.587], [1.132, 6.024, 2.683], [0.433, 6.648, 8.146], [0.405, 4.907, 0.029], [4.02, 6.989, 3.251], [0.337, 7.961, 0.424], [1.652, 8.97, 3.247], [10.664, 4.658, 2.462], [11.669, 10.579, 1.816]], "H": [[7.139, 9.286, 6.345], [3.594, 3.977, 0.642], [10.115, 1.771, 1.134], [5.716, 11.568, 6.72], [5.485, 1.277, 4.615], [7.398, 0.288, 5.684], [6.08, 2.941, 7.755], [3.521, 2.305, 1.601], [3.868, 2.182, 6.959], [4.205, 8.094, 10.332]], "Si": [[9.242, 4.866, 9.068], [7.566, 7.088, 2.432], [3.603, 7.504, 6.492], [3.393, 9.682, 5.705], [3.029, 9.842, 2.172], [9.533, 8.224, 1.867], [8.223, 2.009, 3.174], [2.941, 1.257, 4.213], [0.946, 3.18, 0.585], [10.752, 5.039, 0.566], [5.285, 6.177, 7.54], [4.083, 7.782, 1.514], [0.141, 8.937, 2.103], [2.95, 7.402, 10.74], [7.401, 2.93, 11.499], [7.618, 11.216, 10.985], [6.191, 5.263, 5.604], [6.554, 11.006, 2.941], [10.017, 11.129, 4.867], [2.038, 5.982, 9.121], [2.025, 10.762, 10.331], [3.578, 4.615, 7.968], [0.84, 1.083, 7.189], [11.726, 3.23, 3.385], [2.434, 11.339, 0.399], [6.203, 5.082, 1.811], [10.609, 8.812, 4.695], [2.225, 7.118, 3.721], [10.833, 0.492, 10.342], [10.707, 7.342, 0.089], [6.222, 8.333, 0.701], [8.756, 11.899, 2.968], [10.832, 4.061, 5.608], [9.526, 3.813, 11.16], [9.322, 4.024, 3.616], [4.248, 10.805, 9.265], [4.758, 8.193, 4.52], [7.82, 9.62, 7.668], [5.648, 4.32, 10.631], [8.097, 5.877, 4.459], [4.841, 5.29, 3.658], [9.512, 11.211, 7.194], [1.527, 4.183, 2.8], [2.343, 4.626, 5.969], [7.17, 7.798, 10.709], [0.058, 11.945, 5.185], [6.884, 5.895, 9.334], [7.356, 1.098, 9.987], [6.859, 8.867, 3.864], [4.743, 1.456, 1.673], [6.886, 1.533, 5.044], [3.063, 1.016, 6.509], [6.717, 2.765, 1.558], [1.307, 6.363, 0.82], [9.568, 8.272, 10.445], [9.918, 10.539, 1.35], [5.021, 0.801, 9.83], [6.243, 10.712, 0.609], [4.397, 5.176, 0.263], [11.643, 5.032, 8.594], [11.299, 1.603, 0.224], [0.749, 4.493, 10.411], [4.569, 0.077, 12.057], [9.525, 7.987, 7.917], [4.28, 11.3, 7.022], [0.672, 1.088, 3.394], [0.457, 3.467, 6.935], [1.896, 2.466, 10.642], [6.431, 9.752, 9.585], [0.881, 0.547, 9.543], [11.521, 6.163, 3.368], [9.699, 6.939, 5.74], [9.831, 10.619, 11.145], [9.148, 3.252, 7.314], [6.927, 3.244, 6.551], [11.982, 8.164, 9.066], [3.995, 2.927, 9.622], [1.04, 8.716, 11.002], [4.306, 11.776, 3.141], [11.351, 9.59, 7.402], [3.301, 3.581, 4.086], [0.387, 12.08, 1.372], [0.449, 6.962, 6.259], [1.216, 9.837, 4.913], [9.316, 1.116, 8.52]]}}, "run_times": ["melt and quenches on learned NEPs in LAMMPS, and an anneal on PET-MAD-S 1.6, 6 runs (105 to 108 atoms): 4,857 to 6,970 s each on 4 vCPUs (AMD EPYC).", "r²SCAN+rVV10 relaxation in VASP, 6 runs (105 to 108 atoms): 425 to 1,924 s each on 16 vCPUs (AMD EPYC).", "r²SCAN response to a field in VASP (105 atoms): 2,877 s on 16 vCPUs (AMD EPYC).", "r²SCAN+rVV10 force constants in VASP (105 atoms): 1,168 s on 16 vCPUs (AMD EPYC).", "r²SCAN+rVV10 elastic constants in VASP, 6 runs (105 to 108 atoms): 952 to 1,846 s each on 16 vCPUs (AMD EPYC).", "HSE06 levels in VASP, 4 runs (105 to 108 atoms): 110 to 285 s each on 16 vCPUs (AMD EPYC).", "r²SCAN optical spectrum in VASP, 4 runs (105 to 108 atoms): 530 to 710 s each on 16 vCPUs (AMD EPYC).", "r²SCAN response to a field in VASP, with no result, 3 runs: 83 to 116 s each on 16 vCPUs (AMD EPYC)."]}